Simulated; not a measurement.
{"formula": "LaCu3Ti4O12", "space_group": "Im-3", "property": "electric field gradients and quadrupole couplings", "method": {"name": "r²SCAN+U (U = 3 eV on Cu and 1.4 eV on Ti)", "program": "dft", "known_error": "In our tests on 74 crystals, none a known magnet or with a U, 83 quadrupole couplings lay typically 10% from the measured ones, but small ones can be far off, and in four salts with nearly degenerate d orbitals Fe's Mössbauer splittings were mostly 1.6 to 3 times too large."}, "notes": ["The gradients are for atoms at rest. Vzz is the tensor's principal value of largest size. A coupling is the size of eQVzz/h, for the isotope's tabulated quadrupole moment Q (Stone, IAEA, INDC(NDS)-0833, 2021).", "The gradients are those of the magnetic state, whose order, uneven filling of the orbitals or slight distortion can give a site a gradient or an asymmetry that the structure's symmetry forbids. Where it makes a site's atoms differ, the largest is given. An NQR line leaves out the hyperfine field of that order, which would split it.", "The remaining notes are on the crystal's structure and ground state.", "r²SCAN+U can choose the wrong magnetic order, or give one to a crystal that really has none."], "caution": "Some of these results are doubtful; see the notes after them.", "values": {"sites": {"La": {"Vzz_1e21_V_per_m2": 0.0}, "Cu": {"Vzz_1e21_V_per_m2": -5.51, "asymmetry": 0.25, "Vzz_axis": "along ⟨100⟩", "isotope": "63Cu", "quadrupole_coupling_size_MHz": 29.3, "highest_NQR_line_MHz": 14.8}, "Ti": {"Vzz_1e21_V_per_m2": -0.81, "asymmetry": 0.0, "isotope": "49Ti", "quadrupole_coupling_size_MHz": 4.87, "highest_NQR_line_MHz": 1.04}, "O": {"Vzz_1e21_V_per_m2": -2.72, "asymmetry": 0.64, "isotope": "17O", "quadrupole_coupling_size_MHz": 1.69, "highest_NQR_line_MHz": 0.473}}}, "structure": {"cell": {"a": 7.476}, "sites": [["La", "2a", 0, 0, 0], ["Cu", "6b", 0, 0.5, 0.5], ["Ti", "8c", 0.25, 0.25, 0.25], ["O", "24g", 0, 0.1809, 0.2987]], "relaxed_in": "r²SCAN+U (U = 3 eV on Cu and 1.4 eV on Ti)", "starting_structure": "a calculated one from the Alexandria database"}, "ground_state": {"method": "r²SCAN+U", "program": "dft", "energy_above_hull_meV_per_atom": 28, "magnetic_order": "ferromagnetic", "kind_of_order_is_decided_in_this_method": false}, "notes_on_the_results": {"notes": ["By Löwdin's projections, Cu's d orbitals hold 9.44 electrons, and dxy + dx²−y² − (dxz + dyz)/2 − dz² is −0.47, with z along the axis of Vzz. These counts move charge from anions to cations, so they compare only between sites with like neighbours, and to about 0.03 electron. A positive imbalance makes Vzz more positive, but uneven p orbitals, which aren't counted, often outweigh it.", "At Ti and O, a coarser mesh of k-points may change the gradient by up to a quarter, or by 0.04 × 10²¹ V/m² where it is small.", "The remaining notes are on the crystal's structure and ground state.", "The magnetic order is undecided, since the lowest states are too close to rank with confidence.", "The electrons with a U may settle in several states, and this is the lowest that a search found in this cell.", "The ground state's Fermi level lies about 0.3 eV above a gap of about 1.3 eV, with 1 electron between them for every 20 atoms.", "The crystal comes out as a metal with its U, which suits insulators: a U favours moments, and an order of charges or orbitals that would open a gap can be missed."]}, "run_times": {"this_property": ["r²SCAN+U single point with electric field gradients, 2 runs (20 atoms, spin-polarised): 15 s (8×8×8 k-mesh) and 50 s (864 k-points) on 16 vCPUs.", "r²SCAN+U single point (20 atoms, 8×8×8 k-mesh, spin-polarised): 35 s on 16 vCPUs (Intel Xeon).", "Together these used 27 vCPU-minutes."]}}